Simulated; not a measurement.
{"formula": "Mg14CoSb", "space_group": "P-6m2", "property": "relaxed structure and formation energy", "method": {"name": "r²SCAN", "program": "dft", "known_error": "On magnetic metals in our tests, it missed measured formation enthalpies by 0.08 eV per atom and volumes by 2% on average. Its competing phases and elements may have used any of our builds. Put on one zero, their energies agreed within 0.13 meV per atom in nine of ten, but about one magnetic run in fifty ended in another state."}, "notes": ["A learned potential took the relaxation's first steps, and DFT finished it. No distortion of lower symmetry was looked for, except any that an order of spins or orbitals brings, so the crystal may be unstable against one.", "The values with spin–orbit coupling rest on a further run, with no atom moved and the spins started along c. All the others leave it out.", "The hull is built from a list of measured and predicted phases of these elements, in the same method. Most of those were relaxed by a learned potential and then loosely by DFT, which in a few left the potential's cell as it was.", "In our tests the cohesive energies of 22 transition metals missed by 0.4 eV per atom on average, and a compound carries its elements' errors in proportion.", "The states at the Fermi level are averaged over about 0.1 eV.", "A label such as Mg1 counts that element's sites, in the structure's order.", "The relaxed crystal is itself among the listed phases, one from the Materials Project.", "r²SCAN puts the magnetic metals Cr, Fe and Co too low in energy beside many of their compounds, so one that has been made can seem unstable, most of all where that element is among its competing phases. In our tests, the formation energies of CoSb, Co₂P, Zr₂Co, HfCo₂, FeGe, FeSi and Cr₃Si lay about 0.1 to 0.2 eV per atom above measured ones, but those of Pt's alloys with Cr or Fe (CrPt₃, FePt, FePt₃ and Fe₃Pt) lay about as far below.", "r²SCAN can give a metal moments that are too large, or that the real one lacks, and can choose the wrong order."], "caution": "Some of these results are doubtful; see the notes after them.", "values": {"formation_energy_eV_per_atom": 0.033, "energy_above_hull_meV_per_atom": 114, "cohesive_energy_eV_per_atom": 1.92, "band_gap_eV": 0.0, "states_at_fermi_level_per_eV_per_atom": 0.4, "unenhanced_sommerfeld_coefficient_mJ_per_K2_per_mol_of_atoms": 0.94, "density_g_per_cm3": 2.52, "volume_Å3_per_atom": 21.49, "magnetic_order": "antiferromagnetic", "kind_of_order_is_decided_in_this_method": true, "net_moment_μB_per_formula_unit": 0.0, "formation_energy_with_spin_orbit_eV_per_atom": 0.033, "band_gap_with_spin_orbit_eV": 0.0, "states_at_fermi_level_with_spin_orbit_per_eV_per_atom": 0.4, "dimensions_of_bonding": 3, "is_polar": false, "nearest_neighbours_Å": {"Mg–Co": 2.98, "Mg–Mg": 3.02, "Mg–Sb": 3.13}, "neighbours": {"Mg1": "12 Mg (3 at 3.10, 3 at 3.11 and 6 at 3.14 Å) [anticuboctahedron]", "Mg2": "10 Mg at 3.02 to 3.17 Å and 2 Co at 3.13 Å [anticuboctahedron]", "Mg3": "10 Mg at 3.10 to 3.22 Å and 2 Sb at 3.13 Å [anticuboctahedron]", "Mg4": "1 Co at 2.98 Å, 10 Mg at 3.02 to 3.22 Å and 1 Sb at 3.19 Å [anticuboctahedron]", "Co": "12 Mg (6 at 2.98 and 6 at 3.13 Å) [anticuboctahedron]", "Sb": "12 Mg (6 at 3.13 and 6 at 3.19 Å) [anticuboctahedron]"}, "lowest_mixture_of_other_formulas": [{"formula": "Mg", "share_of_atoms": 0.781}, {"formula": "Mg3Sb2", "space_group": "Ia-3", "share_of_atoms": 0.156, "formation_energy_eV_per_atom": -0.517, "structure_is_from": "the Materials Project"}, {"formula": "Co", "share_of_atoms": 0.062}], "energy_above_that_mixture_meV_per_atom": 114}, "structure": {"cell": {"a": 6.264, "c": 10.115}, "sites": [["Mg", "2g", 0, 0, 0.2517], ["Mg", "3j", 0.8351, 0.1649, 0], ["Mg", "3k", 0.8329, 0.1671, 0.5], ["Mg", "6n", 0.4966, 0.5034, 0.2373], ["Co", "1c", "1/3", "2/3", 0], ["Sb", "1d", "1/3", "2/3", 0.5]], "relaxed_in": "r²SCAN", "before_relaxation": {"source": "a calculated one from the Alexandria database", "space_group": "P-6m2", "cell": {"a": 6.301, "c": 10.03}, "sites": [["Mg", "2g", 0, 0, 0.2541], ["Mg", "3j", 0.8361, 0.1639, 0], ["Mg", "3k", 0.8315, 0.1685, 0.5], ["Mg", "6n", 0.4947, 0.5053, 0.2339], ["Co", "1c", "1/3", "2/3", 0], ["Sb", "1d", "1/3", "2/3", 0.5]]}}, "notes_on_the_results": {"notes": ["The formation energy is relative to hcp Mg, ferromagnetic fcc Co (lower in r²SCAN than its usual form) and rhombohedral Sb.", "The Mg₃Sb₂ in the mixture lies 21 meV per atom below its usual form, which is in space group P-3m1 (COD 1539534).", "Another structure of this formula, one from the Materials Project in space group Amm2, lies 3 meV per atom below the crystal, which counts as a tie, and has nearly the same volume.", "In its magnetic order, a distortion strains the crystal by up to 0.2% and shifts atoms by up to 0.02 Å, which is averaged out in the structure that is given."]}, "run_times": {"relaxation_and_ground_state": ["The learned potential PET-OMat, first guess at the structure, which DFT may not use (16 atoms): 8 s on 4 vCPUs (Intel Xeon).", "r²SCAN single point (16 atoms, 48 k-points, spin-polarised): 82 s on 4 vCPUs (Intel Xeon).", "r²SCAN single point, 4 runs (spin-polarised): from 44 s (16 atoms, 196 k-points, light settings) to 3.9 min (16 atoms, 847 k-points) on 16 vCPUs (Intel Xeon), summing to 6.4 min.", "r²SCAN relaxation, 2 runs (16 atoms, spin-polarised, 4 steps): 2.6 min (144 k-points) and 5.7 min (847 k-points) on 16 vCPUs (Intel Xeon).", "r²SCAN single point (16 atoms, 196 k-points, light settings): 42 s on 4 vCPUs (Intel Xeon).", "r²SCAN single point, 5 runs (32 atoms, spin-polarised): from 37 s (96 k-points, light settings) to 4.8 min (324 k-points) on 16 vCPUs, summing to 12 min.", "r²SCAN relaxation (32 atoms, 72 k-points, spin-polarised, 4 steps): 1.7 min on 16 vCPUs (Intel Xeon).", "r²SCAN single point with band energies (32 atoms, 324 k-points, bands at 73 k-points, spin-polarised): 3.6 min on 16 vCPUs (Intel Xeon).", "r²SCAN single point with density of states (32 atoms, 45 k-points, 360-point k-mesh for the density of states, spin-polarised): 7.9 min on 16 vCPUs (Intel Xeon).", "r²SCAN+SOC single point with density of states (32 atoms, 45 k-points, 360-point k-mesh for the density of states): 4.6 min on 16 vCPUs (Intel Xeon).", "Together these used 12 vCPU-hours."]}}